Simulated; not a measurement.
{"formula": "La4Pt3Cu", "space_group": "Pmm2", "property": "Bader charges", "method": {"name": "r²SCAN, with Bader's analysis of the density", "program": "our DFT code", "known_error": "In our tests on over 100 crystals, our DFT code's and VASP's mean charges of an element differed by 0.01 e in the median, and by about 0.3 e at most, in perchlorates, where our DFT code's match a calculation with all the electrons."}, "notes": ["Sites are numbered by element in the order of the structure's list, and are given only where an element's atoms differ by 0.05 e or more.", "A Bader charge is not an oxidation state: in a salt it's usually smaller, and in an alloy it also counts how the atoms share the space.", "Our own script averages the atoms' charges, and gives any maximum of the density on a bond between two like atoms of a non-metal or metalloid to those atoms.", "Electrons between the atoms, as in an electride, count as an atom's unless the density has a maximum there.", "The values leave out spin–orbit coupling."], "caution": "The crystal's structure or ground state is in some doubt; see the notes after the results.", "structure": {"cell": {"a": 3.998, "b": 4.545, "c": 11.156}, "sites": [["La", "1a", 0, 0, 0], ["La", "1b", 0, 0.5, 0.2722], ["La", "1c", 0.5, 0, 0.4981], ["La", "1d", 0.5, 0.5, 0.7655], ["Pt", "1a", 0, 0, 0.7284], ["Pt", "1b", 0, 0.5, 0.5412], ["Pt", "1c", 0.5, 0, 0.2114], ["Cu", "1d", 0.5, 0.5, 0.0596]], "relaxed_in": "r²SCAN", "starting_structure": "a calculated one from the Alexandria database"}, "values": {"mean_charges_e": {"La": 1.44, "Pt": -1.6, "Cu": -0.94}, "charges_of_unlike_sites_e": {"La1": 1.36, "La2": 1.44, "La3": 1.5, "La4": 1.46, "Pt1": -1.56, "Pt2": -1.55, "Pt3": -1.7}, "mean_basin_volumes_Å3": {"La": 22.8, "Pt": 29.4, "Cu": 23.2}}, "ground_state": {"method": "r²SCAN", "program": "our DFT code", "energy_above_hull_meV_per_atom": 8, "magnetic_order": "none"}, "notes_on_the_results": {"notes": ["The remaining notes are on the crystal's structure and ground state.", "Learned potentials relaxed some other structures of this formula and put them higher, and DFT didn't calculate them, so one may still be lower."]}, "run_times": {"this_property": ["Our DFT code, r²SCAN single point with Bader charges (8 atoms, 432 k-points): 62 s on 4 vCPUs (AMD EPYC)."]}}